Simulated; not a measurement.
{"formula": "Ti6In2Si", "space_group": "P-62m", "property": "magnetic ground state among collinear orders", "method": {"name": "r²SCAN", "program": "dft", "known_error": "On metals with no moment on V to Ni or in an f shell in our tests, it told rightly whether a magnet has a net moment or is an antiferromagnet in 4 of 7, gave moments to 7 of 18 that have no magnetic order, and made weak magnets' moments several times too large. Its competing phases and elements may have used any of our builds. Put on one zero, their energies agreed within 0.13 meV per atom in nine of ten, but about one magnetic run in fifty ended in another state."}, "notes": ["The moments are spins alone, and a site's is that within a sphere whose radius is about 0.4 of its atom's shortest bond.", "A label such as Ti2 counts that element's sites, in the structure's order.", "r²SCAN can give a metal moments that are too large, or that the real one lacks, and can choose the wrong order."], "caution": "Some of these results are doubtful; see the notes after them.", "structure": {"cell": {"a": 7.546, "c": 3.302}, "sites": [["Ti", "3f", 0.2529, 0, 0], ["Ti", "3g", 0.6383, 0, 0.5], ["In", "2c", "1/3", "2/3", 0], ["Si", "1b", 0, 0, 0.5]], "relaxed_in": "r²SCAN", "starting_structure": "a calculated one from the Alexandria database"}, "values": {"magnetic_order": "antiferromagnetic", "kind_of_order_is_decided_in_this_method": true, "net_moment_μB_per_formula_unit": 0.0, "site_moments_μB": {"Ti2": [0.98, -0.98, 0.8, -0.8]}, "list_of_orders": [{"order": "spins opposed in all of the Ti1–Ti1 pairs at 3.33 Å (0.6 μB on only half of the Ti)", "energy_meV_per_magnetic_atom": -45}, {"order": "the ground state's order (spins opposed in all of the Ti2–Ti2 pairs at 3.33 Å)", "energy_meV_per_magnetic_atom": -43}, {"order": "parallel spins (0.6 μB on Ti)", "energy_meV_per_magnetic_atom": 0}]}, "ground_state": {"method": "r²SCAN", "program": "dft", "energy_above_hull_meV_per_atom": 44}, "notes_on_the_results": {"notes": ["By their coarse meshes of k-points, the list's energies can be several meV off.", "Spins are opposed in all of the Ti2–Ti2 pairs at 3.30 Å and in 2/3 at 4.18 Å.", "This is the lowest state found from 21 collinear starts. The list's distances and energies, per magnetic atom, are from rougher runs with fewer k-points, on one structure close to the final one. With the two compared states relaxed and with the full k-points, this state lies 58 meV per magnetic atom below the state without moments. The order that is lowest in the list ends 5.1 meV per magnetic atom above this one. The list leaves out further states, from +22 up. The atoms that count as magnetic here are half of the Ti.", "In its magnetic order, a distortion strains the crystal by up to 0.3%, which is averaged out in the structure that is given."]}}